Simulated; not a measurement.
{"formula": "LaAcI5", "space_group": "P2_1/m", "property": "Bader charges", "method": {"name": "r²SCAN+rVV10, with Bader's analysis of the density", "program": "our DFT code", "known_error": "In our tests on over 100 crystals, our DFT code's and VASP's mean charges of an element differed by 0.01 e in the median, and by about 0.3 e at most, in perchlorates, where our DFT code's match a calculation with all the electrons."}, "notes": ["Sites are numbered by element in the order of the structure's list, and are given only where an element's atoms differ by 0.05 e or more.", "A Bader charge is not an oxidation state: in a salt it's usually smaller, and in an alloy it also counts how the atoms share the space.", "Our own script averages the atoms' charges, and gives any maximum of the density on a bond between two like atoms of a non-metal or metalloid to those atoms.", "The values leave out spin–orbit coupling.", "The remaining notes are on the crystal's structure and ground state.", "r²SCAN+rVV10 can choose the wrong magnetic order, or give one to a crystal that really has none."], "caution": "The crystal's structure or ground state is in some doubt; see the notes after the results.", "structure": {"cell": {"a": 8.78, "b": 4.496, "c": 14.746, "beta": 89.86}, "sites": [["La", "2e", 0.0875, 0.25, 0.1564], ["Ac", "2e", 0.5796, 0.25, 0.6612], ["I", "2e", 0.1449, 0.25, 0.9292], ["I", "2e", 0.3014, 0.25, 0.4934], ["I", "2e", 0.6685, 0.25, 0.2686], ["I", "2e", 0.6467, 0.25, 0.8855], ["I", "2e", 0.9566, 0.25, 0.6831]], "relaxed_in": "r²SCAN+rVV10", "starting_structure": "a calculated one from the Alexandria database"}, "values": {"mean_charges_e": {"La": 1.62, "Ac": 1.81, "I": -0.69}, "charges_of_unlike_sites_e": {"I1": -0.65, "I2": -0.71, "I3": -0.71, "I4": -0.68, "I5": -0.68}, "mean_basin_volumes_Å3": {"La": 26.0, "Ac": 28.2, "I": 46.5}}, "ground_state": {"method": "r²SCAN+rVV10", "program": "our DFT code", "energy_above_hull_meV_per_atom": 26, "magnetic_order": "antiferromagnetic", "kind_of_order_is_decided_in_this_method": false}, "notes_on_the_results": {"notes": ["The remaining notes are on the crystal's structure and ground state.", "The magnetic order is undecided, since the lowest states are too close to rank with confidence.", "The gap depends on the order: in r²SCAN+rVV10 and on the same k-points, another state, with a net moment of 1.0 μB per formula unit, has a gap that is 0.21 eV narrower.", "Where a spin is spread over several atoms, as here, the gap in r²SCAN+rVV10 was typically about half of HSE06's in our tests."]}, "run_times": {"this_property": ["Our DFT code, r²SCAN+rVV10 single point with Bader charges (28 atoms, 40 k-points, spin-polarised): 2.7 min on 16 vCPUs (Intel Xeon)."]}}